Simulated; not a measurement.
{"formula": "Nb4SnC2As", "space_group": "P-6m2", "property": "Mössbauer parameters", "of": {"nucleus": "119Sn"}, "method": {"name": "r²SCAN", "program": "dft", "known_error": "In our tests its isomer shifts missed 27 measured ones by 0.12 mm/s on average, and its splittings were typically a quarter off, and too large for tin(II)."}, "notes": ["The parameters are for atoms at rest. Velocities are for the γ ray of 23.87 keV. The splitting has the sign of eQVzz, for the excited level's tabulated quadrupole moment Q of −132 mb (Stone, IAEA, INDC(NDS)-0833, 2021).", "The isomer shift is against CaSnO₃ or SnO₂, from the density at the nucleus by a straight line that is fitted to the measured shifts of 27 sites. How well it ranks similar crystals hasn't been tested.", "Spin–orbit coupling is left out, which can move the gradients at and beside Sn. In our tests it moved some heavy elements' by next to nothing, and Bi's in Bi₂Se₃ by over half.", "The remaining notes are on the crystal's structure and ground state.", "r²SCAN puts grey tin, the reference for Sn, about 0.1 eV per atom too far below white tin, the metal (against the real difference in Mehl et al., arXiv:2010.07168). So a metal's formation energy can be about 0.1 eV too high for each Sn atom, as our fit to measured intermetallics also finds, with a wide scatter. That changes its energy above the hull only where elemental Sn is a competing phase."], "values": {"sites": {"Sn": {"isomer_shift_mm_per_s": 1.99, "quadrupole_splitting_mm_per_s": 2.19, "Vzz_1e21_V_per_m2": -26.4, "asymmetry": 0, "Vzz_axis": "along c"}}}, "structure": {"cell": {"a": 3.305, "c": 12.823}, "sites": [["Nb", "2g", 0, 0, 0.3557], ["Nb", "2h", "1/3", "2/3", 0.1793], ["Sn", "1a", 0, 0, 0], ["C", "2i", "2/3", "1/3", 0.2647], ["As", "1d", "1/3", "2/3", 0.5]], "relaxed_in": "r²SCAN", "starting_structure": "a calculated one from the Open Quantum Materials Database"}, "ground_state": {"method": "r²SCAN", "program": "dft", "energy_above_hull_meV_per_atom": 5, "magnetic_order": "none"}, "notes_on_the_results": {"notes": ["By Löwdin's projections, Sn's valence shell holds 1.38 s and 2.77 p electrons, of which the p orbital along the axis of Vzz holds 1.15 electrons, and the two across it 0.81 each on average. These counts move charge from anions to cations, so they compare only between sites with like neighbours, and to about 0.03 electron. In our tests such counts followed large changes of a gradient, but not always those of about 10%. In a few test crystals an s electron was worth about +3.6 mm/s of shift, and a p electron −0.4."]}, "run_times": {"this_property": ["r²SCAN single point with electric field gradients (8 atoms, 4,375 k-points): 16 s on 16 vCPUs (AMD EPYC).", "r²SCAN single point with electric field gradients (8 atoms, 1,805 k-points): 27 s on 4 vCPUs (AMD EPYC).", "r²SCAN single point (8 atoms, 900 k-points): 23 s on 4 vCPUs (AMD EPYC).", "Together these used 7.6 vCPU-minutes."]}}